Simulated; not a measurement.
{"formula": "C16H12Cd3N2O16", "space_group": "P-1", "property": "band gap", "method": {"name": "HSE06, without phonons or spin–orbit coupling, but for the values that name the coupling", "program": "dft", "known_error": "In our tests on crystals other than halides to which it gave 4 to 6 eV, HSE06 missed 14 measured band gaps by 0.4 eV on average, nearly always too narrow, and 28 edges of absorption by as much, either way."}, "notes": ["Coordinates of k are in the reciprocal axes of the conventional cell."], "values": {"band_gap_eV": 4.06, "gap_type": "direct", "valence_top_at": "zone-boundary point k = (0, 0.5, 0)", "conduction_bottom_at": "zone-boundary point k = (0, 0.5, 0)", "least_direct_gap_eV": 4.06, "band_gap_with_spin_orbit_eV": 4.05}, "structure": {"cell": {"a": 6.479, "b": 8.337, "c": 9.962, "alpha": 109.06, "beta": 98.72, "gamma": 98.85}, "sites": [["N", "2i", 0.3089, 0.1359, 0.5488], ["H", "2i", 0.0382, 0.3517, 0.1115], ["H", "2i", 0.1256, 0.7819, 0.6235], ["H", "2i", 0.2086, 0.7204, 0.9355], ["H", "2i", 0.2081, 0.8275, 0.2161], ["H", "2i", 0.4618, 0.2405, 0.1229], ["H", "2i", 0.5265, 0.6584, 0.984], ["Cd", "1a", 0, 0, 0], ["Cd", "2i", 0.428, 0.4363, 0.6734], ["C", "2i", 0.0845, 0.5884, 0.3354], ["C", "2i", 0.1583, 0.7814, 0.4109], ["C", "2i", 0.1711, 0.8588, 0.5591], ["C", "2i", 0.2178, 0.8844, 0.3321], ["C", "2i", 0.2508, 0.037, 0.6243], ["C", "2i", 0.2765, 0.1287, 0.7857], ["C", "2i", 0.2892, 0.0626, 0.4056], ["C", "2i", 0.3554, 0.1822, 0.3275], ["O", "2i", 0.0737, 0.7383, 0.9666], ["O", "2i", 0.0859, 0.4873, 0.6478], ["O", "2i", 0.2041, 0.515, 0.2565], ["O", "2i", 0.224, 0.0345, 0.8557], ["O", "2i", 0.3087, 0.1199, 0.1906], ["O", "2i", 0.3508, 0.2905, 0.8369], ["O", "2i", 0.4482, 0.6629, 0.8927], ["O", "2i", 0.4584, 0.3336, 0.4052]], "relaxed_in": "r²SCAN+rVV10", "starting_structure": "a measured one from the Crystallography Open Database"}, "ground_state": {"method": "r²SCAN+rVV10", "program": "dft", "energy_above_hull_meV_per_atom": 140, "band_gap_eV": 2.92, "magnetic_order": "none"}, "notes_on_the_results": {"notes": ["The gap with spin–orbit coupling is HSE06's, less the 0.01 eV that the coupling takes from the gap in r²SCAN on this structure."]}, "run_times": {"this_property": ["HSE06 single point with band energies (49 atoms, 24 k-points, bands at 4 k-points): 34 s on 32 vCPUs (AMD EPYC).", "r²SCAN single point, 2 runs (49 atoms): 11 s (24 k-points) and 24 s (96 k-points) on 16 vCPUs (AMD EPYC).", "r²SCAN single point with band energies, 2 runs (49 atoms, 24 k-points): 11 s (bands at 21 k-points) and 26 s (bands at 93 k-points) on 16 vCPUs (AMD EPYC).", "r²SCAN+SOC single point with band energies (49 atoms, 24 k-points, with a search for the band edges over many further k-points): 27 s on 16 vCPUs (AMD EPYC).", "Together these used 45 vCPU-minutes.", "Of these, the runs added for a study of the band edges with spin–orbit coupling (methods run: r²SCAN, r²SCAN+SOC) used 26 vCPU-minutes.", "A calculation may also rest on runs that weren't added for it."]}}